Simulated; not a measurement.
{"material": "anatase TiO₂ with 1 Zn for Ti and 1 O vacancy in 12 formula units, in the lowest arrangement found, stress-free", "wanted": "its permittivity, soft modes and gap, as a capacitor's dielectric", "series": ["anatase TiO₂ with 1 M for Ti and 1 O vacancy in 12 formula units, in the lowest arrangement found, stress-free: M changes", "anatase TiO₂ with n times 1 Zn for Ti and 1 O vacancy, in the lowest arrangement found, stress-free: the share changes"], "method": "Plane-wave PAW DFT in VASP 6.6.1 (a patched build, r10), at 0 K and without spin, in a neutral periodic cell, Ti₁₁ZnO₂₃. It has a cutoff of 600 eV, mostly the GW potentials, a correction for Pulay stress, and 16 k-points, moved a quarter of a step off Γ. The learned potential PET-MAD relaxed all 16 distinct arrangements of the added and missing atoms. It then searched for distortions from 190 shaken starts, and PBEsol relaxed its lowest 3 minima and went on from the lowest. The arrangements had two searches, of which the second and longer favoured symmetric ones, and replaced the first only if PBEsol put it 3 meV per formula unit lower. Each functional relaxed the atoms and the lattice itself, and went on downhill wherever a vibration at Γ was unstable, alone or with a strain, whose stiffness was taken from the learned potential. So only distortions with this cell's period were tried. Force constants are by central differences: along all 102 directions in PBEsol, and along the soft and polar ones (24 in r²SCAN+rVV10 and 23 in the LDA) in the others, with PBEsol's between the rest. Optical permittivities and Born charges are by perturbation theory, which VASP doesn't have for meta-GGAs. So each permittivity that is labelled r²SCAN+rVV10 has that functional's structure and forces, but PBEsol's optical part and Born charges on that structure. For fields of 1 MV/cm, the atoms are relaxed at fixed strain under the field's forces on their zero-field Born charges, with the symmetry that the field leaves. Gaps are on a finer mesh through Γ. A hybrid's is for the r²SCAN+rVV10 structure, as PBEsol's gap there plus the hybrid's change from it on a coarse mesh. The dielectric-dependent hybrid is PBE0 with its share of exact exchange set to 1 over PBEsol's mean optical permittivity there. In r²SCAN+rVV10 the force on an atom of Zn has a numerical ripple as it crosses the real-space grid. That was measured by sliding the whole crystal rigidly, at one k-point, and taken off the force constants, though some of it remains in the structure and in the values in a field. ", "definitions": "Permittivities are relative and at fixed strain, for one domain with classical ions at 0 K, and have no part from moving walls, hopping defects or carriers. a, b and c are the conventional axes of the ideal anatase structure, as this cell deforms them. Where it shears them, values along a, b and c are along the three perpendicular directions that lie nearest to them. A mean is a third of the trace. A numerical range is for every force constant being 0.1 eV/Å² stiffer or softer, and a permittivity is given as over a value where a direction that carries a dipole is too flat to resolve. The permittivity between two fields is the change in electric displacement over the change in field, each applied to the relaxed cell. An axis's soft mode is the lowest transverse vibration that gives at least a tenth of the ions' permittivity along it, or else the one that gives most. Where several give about a tenth, a slight change in the forces can change which that is. A negative frequency is an imaginary one. A polar distortion is one that allows a polarisation which the ions on their ideal sites wouldn't, and may be only a dopant's off-centring. Shifts are from the nearest ideal sites, less the anions' mean shift. Their polarisation has no part from the electrons, and includes that of the atoms that move around a dopant or vacancy, which isn't ferroelectricity. Space groups hold within 0.012 Å, and coordinations are Hoppe's effective ones. A cell's framework is the bonds of the cations on Ti's sites, up to 1.3 times each one's mean length. The cell counts as its phase while it keeps most of the ideal framework's bonds, gains few others, and keeps roughly its shape, so it may be tilted, distorted, or rebuilt around a dopant.", "known_errors": ["Against measurements, where the first method is judged by marks that were set beforehand. In these checks alone, a cell with any polar distortion counts as having a 1/ε of 0, since none of the measured crystals is ferroelectric.", "1/ε of rutile, anatase, SnO₂ and GeO₂ at room temperature, in r²SCAN+rVV10, PBEsol and the LDA: 7 values are off by a mean 27%, 31% and 21%, or with signs −23%, −31% and −19% (mark 20%). That misses.", "1/ε of rutile, titanates and BaZrO₃ under 50 K, in r²SCAN+rVV10, PBEsol and the LDA: 6 values are off by a mean 32%, 49% and 31%, or with signs −27%, −49% and −2.7% (mark 20%). That misses.", "1/ε between undoped oxides or their axes, in r²SCAN+rVV10, PBEsol and the LDA: 20 changes are off by 23%, 24% and 26% of their mean size (mark 50%); the sign is right in 20, 20 and 20 of 20 (mark 80%). That passes. Scored again afterwards, with each polar cell's own permittivity: 20 changes are off by 24%, 26% and 26% of their mean size; the sign is right in 20, 19 and 20 of 20.", "1/ε with doping or alloying, in rutile, perovskites and MgO, where Al in rutile has only a sign, in r²SCAN+rVV10, PBEsol and the LDA: 7 changes are off by 132%, 122% and 136% of their mean size (mark 50%); the sign is right in 8, 5 and 7 of 10 (mark 80%). That misses. Scored again afterwards, with each polar cell's own permittivity: 7 changes are off by 62%, 72% and 63% of their mean size; the sign is right in 8, 6 and 7 of 10.", "SrTiO₃'s permittivity between ±1 MV/cm at room temperature, from a fit that is probably extrapolated, and which of two directions in rutile a field lowers more, in r²SCAN+rVV10, PBEsol and the LDA: 1 value is off by 39%, 54% and 17%, or with signs 39%, 54% and 17% (mark 30%); the sign is right in 1, 1 and 1 of 1 (mark 100%). That misses.", "Undoped oxides' soft modes at room temperature, in r²SCAN+rVV10, PBEsol and the LDA: 11 values are off by a mean 17%, 27% and 15%, or with signs −14%, −27% and −9% (mark 15%). That misses.", "Undoped oxides' lattice constants at room temperature, in r²SCAN+rVV10, PBEsol and the LDA: 12 values are off by a mean 0.2%, 0.3% and 1.2%, or with signs −0.2%, −0.3% and −1.2% (mark 0.5%). That passes.", "Undoped oxides' optical permittivity, which for the first method is PBEsol's on its structure, in r²SCAN+rVV10, PBEsol and the LDA: 7 values are off by a mean 15%, 16% and 15%, or with signs 15%, 16% and 15% (mark 10%). That misses.", "Undoped oxides' gaps, mostly optical ones, in HSE06, the dielectric-dependent hybrid, r²SCAN+rVV10, PBEsol and the LDA: 18 values are off by a mean 8%, 6%, 29%, 42% and 40%, or with signs −2.6%, 3.0%, −29%, −42% and −40% (mark 10%); 11 changes are off by 38%, 20%, 38%, 48% and 43% of their mean size (mark 50%); the sign is right in 10, 11, 10, 9 and 10 of 11 (mark 80%). That passes.", "A ferroelectric cell's permittivity is that of one frozen domain. So a dopant or strain that makes it more polar can lower it here, and yet raise it at room temperature, by bringing the Curie point nearer. No such permittivity has a check against measurements.", "A finer k-mesh moved a soft mode's force constant by up to 0.1 eV/Å² in rutile, anatase and SrTiO₃, which is about 3% of a permittivity of 100, and 30% of one of 1,000. Equivalent axes can differ by as much. Four cases were repeated whole on finer meshes, which moved their gaps by under 1%.", "In the first 63 repeats in Quantum ESPRESSO, with other potentials, PBEsol's 1/ε differed by a median 3%. Soft crystals differed more: KTaO₃'s permittivity was about 330 here and 2,500 there, and BaO's 109 and 75.", "A doped cell is one arrangement, and not an average over them. So the arrangement, and the cell's shape, can decide the sign of a change, and of a trend with the share.", "The learned potential slightly favours polar forms. Of the first 135 cells that were searched again from another seed, two ended lower, by 1 and 4 meV per formula unit. "], "static_permittivity_along_a_b_c": {"r²SCAN+rVV10": [44.4, 42.6, 24.3], "PBEsol": [50.9, 45.4, 25.7], "LDA": [40.3, 38.2, 24.0]}, "mean_static_permittivity": {"r²SCAN+rVV10": 37.1, "PBEsol": 40.7, "LDA": 34.2}, "optical_permittivity_along_a_b_c": {"PBEsol on the r²SCAN+rVV10 structure": [5.9, 6.38, 5.9], "PBEsol": [5.86, 6.37, 5.89], "LDA": [5.91, 6.41, 5.92]}, "along a (the most polarisable axis in PBEsol)": {"static_permittivity's_numerical_range": {"r²SCAN+rVV10": [43.6, 45.3], "PBEsol": [49.8, 52.1], "LDA": [39.6, 41.0]}, "permittivity_between_fields_of_±1_MV_per_cm": {"r²SCAN+rVV10": 44.2, "PBEsol": 50.3, "LDA": 40.2}, "polarisation_gained_in_each_field_uC_per_cm2": {"r²SCAN+rVV10": [3.82, 3.83], "PBEsol": [4.36, 4.38], "LDA": [3.48, 3.47]}, "energy_stored_in_each_field_J_per_cm3": {"r²SCAN+rVV10": [1.89, 1.93], "PBEsol": [2.17, 2.18], "LDA": [1.74, 1.73]}}, "soft_mode_along_a_b_c_per_cm": {"r²SCAN+rVV10": [120, 250, 350], "PBEsol": [115, 239, 317], "LDA": [118, 252, 358]}, "its_share_of_the_ions'_permittivity": {"r²SCAN+rVV10": [0.12, 0.4, 0.45], "PBEsol": [0.15, 0.39, 0.12], "LDA": [0.12, 0.29, 0.26]}, "the_cell's_lowest_and_highest_optical_vibration_per_cm": {"PBEsol": [64, 919]}, "gap_eV": {"r²SCAN+rVV10": 2.87, "PBEsol": 2.46, "LDA": 2.44, "HSE06": 4.08, "dielectric-dependent hybrid": 4.02}, "dielectric-dependent_hybrid's_share_of_exact_exchange": 0.165, "space_group": {"r²SCAN+rVV10": "Cm, whose arrangement is itself polar", "PBEsol": "Cm, whose arrangement is itself polar", "LDA": "Cm, whose arrangement is itself polar"}, "a_b_c_A": {"r²SCAN+rVV10": [3.805, 3.726, 9.807], "PBEsol": [3.812, 3.721, 9.817], "LDA": [3.777, 3.69, 9.737]}, "angles_deg": {"r²SCAN+rVV10": [90.0, 89.4, 90.0], "PBEsol": [90.0, 89.3, 90.0], "LDA": [90.0, 89.1, 90.0]}, "volume_per_formula_unit_A3": {"r²SCAN+rVV10": 34.76, "PBEsol": 34.81, "LDA": 33.91}, "mean_polar_shift_of_Ti_along_a_b_c_A": {"r²SCAN+rVV10": [0.008, 0.0, 0.015], "PBEsol": [0.01, 0.0, 0.017], "LDA": [0.011, 0.0, 0.017]}, "polarisation_of_the_ions'_shifts_by_formal_charges_uC_per_cm2": {"r²SCAN+rVV10": 4.2, "PBEsol": 4.8, "LDA": 4.9}, "what_explains_them_in_r²SCAN+rVV10": {"by_element": {"Ti": {"mean_bond_A": 1.928, "shortest_bond_A": 1.776, "coordination": 5.6, "largest_shift_A": 0.25, "mean_PBEsol_born_charge_along_a_b_c_e": [5.81, 6.3, 5.6]}, "Zn": {"mean_bond_A": 1.985, "shortest_bond_A": 1.896, "coordination": 4.3, "largest_shift_A": 0.24, "mean_PBEsol_born_charge_along_a_b_c_e": [1.91, 2.74, 2.79]}, "O": {"largest_shift_A": 0.92, "mean_PBEsol_born_charge_along_a_b_c_e": [-2.86, -3.13, -2.8]}}, "framework's_bonds": {"ideal": 69, "lost": 1, "new": 0}, "cations_on_the_sites_beside_each_anion_vacancy": ["Ti Ti Ti"], "valence_edge": {"over_the_mean_potential_at_the_oxygen_cores_eV": 122.33, "elements'_shares": {"O": 0.81, "Zn": 0.12, "Ti": 0.07}}, "conduction_edge": {"over_the_mean_potential_at_the_oxygen_cores_eV": 125.2, "elements'_shares": {"Ti": 0.94, "O": 0.06}}}, "changes": {"from": "anatase TiO₂, stress-free", "1000 over the mean static permittivity": {"r²SCAN+rVV10": 5.9, "PBEsol": 5.3, "LDA": 6.9, "methods_agree_on_the_sign": "yes"}, "the permittivity between fields of ±1 MV/cm along the most polarisable axis": {"r²SCAN+rVV10": -13.1, "PBEsol": -12.3, "LDA": -12.9, "methods_agree_on_the_sign": "yes"}, "the gap, in eV": {"r²SCAN+rVV10": 0.32, "PBEsol": 0.32, "LDA": 0.33, "HSE06": 0.39, "dielectric-dependent hybrid": 0.52, "methods_agree_on_the_sign": "yes"}}, "r²SCAN+rVV10_structure": {"cell_A": [[7.609, 0.0, 0.042], [1.929, 5.589, 4.914], [1.929, -5.589, 4.914]], "fractional_positions": {"Ti": "0.0053 0.3295 0.6675; 0.9769 0.0203 0.0203; 0.0053 0.6675 0.3295; 0.4978 0.3226 0.6743; 0.3767 0.0883 0.4167; 0.4978 0.6743 0.3226; 0.3767 0.4167 0.0883; 0.4057 0.7297 0.7297; 0.8728 0.0893 0.4319; 0.8728 0.4319 0.0893; 0.8550 0.7407 0.7407", "Zn": "0.5281 0.0026 0.0026", "O": "0.1034 0.1349 0.4643; 0.1034 0.4643 0.1349; 0.3896 0.5337 0.8661; 0.2706 0.2868 0.6277; 0.4675 0.2126 0.8874; 0.6059 0.1123 0.4787; 0.4067 0.2314 0.2314; 0.3896 0.8661 0.5337; 0.2706 0.6277 0.2868; 0.2103 0.8956 0.8956; 0.4825 0.5337 0.5337; 0.6059 0.4787 0.1123; 0.4675 0.8874 0.2126; 0.9282 0.5474 0.8688; 0.7707 0.2864 0.6330; 0.9648 0.2268 0.8892; 0.8877 0.2209 0.2209; 0.9282 0.8688 0.5474; 0.7707 0.6330 0.2864; 0.8180 0.9290 0.9290; 0.9658 0.5407 0.5407; 0.6027 0.7873 0.7873; 0.9648 0.8892 0.2268"}}, "run_times": ["a search with the learned potential PET-MAD (35 atoms): 221 s on 16 vCPUs (AMD EPYC).", "a search with the learned potential PET-MAD (35 atoms): 187 s on 32 vCPUs (Intel Xeon).", "PBEsol relaxation in VASP, 4 runs (35 atoms): 286 to 661 s each on 32 vCPUs (AMD EPYC, Intel Xeon).", "PBEsol forces on displaced atoms in VASP, 10 runs (35 atoms): 984 to 2,119 s each on 32 vCPUs (AMD EPYC, Intel Xeon).", "r²SCAN+rVV10 relaxation in VASP, 2 runs (35 atoms): 1,303 to 1,735 s each on 32 vCPUs (AMD EPYC).", "PBEsol permittivity and Born charges by perturbation theory in VASP, 2 runs (35 atoms): 2,664 to 3,207 s each on 32 vCPUs (AMD EPYC).", "r²SCAN+rVV10 forces on displaced atoms in VASP, 11 runs (35 atoms): 709 to 1,302 s each on 32 vCPUs (AMD EPYC, Intel Xeon).", "r²SCAN+rVV10 forces on a crystal that slides across the grid in VASP, 2 runs (35 atoms): 285 to 1,877 s each on 16 vCPUs (AMD EPYC).", "r²SCAN+rVV10 relaxation under constant forces in VASP, 3 runs (35 atoms): 1,561 to 2,146 s each on 32 vCPUs (AMD EPYC, Intel Xeon).", "r²SCAN+rVV10 levels on a fine mesh in VASP (35 atoms): 713 s on 32 vCPUs (AMD EPYC).", "PBEsol relaxation under constant forces in VASP, 2 runs (35 atoms): 652 to 1,191 s each on 32 vCPUs (AMD EPYC).", "PBEsol levels on a fine mesh in VASP, 2 runs (35 atoms): 436 to 570 s each on 32 vCPUs (AMD EPYC).", "LDA relaxation in VASP (35 atoms): 821 s on 32 vCPUs (AMD EPYC).", "LDA forces on displaced atoms in VASP, 3 runs (35 atoms): 1,097 to 1,942 s each on 32 vCPUs (AMD EPYC).", "LDA permittivity and Born charges by perturbation theory in VASP (35 atoms): 2,510 s on 32 vCPUs (Intel Xeon).", "LDA relaxation under constant forces in VASP, 2 runs (35 atoms): 583 to 1,007 s each on 32 vCPUs (AMD EPYC).", "LDA levels on a fine mesh in VASP (35 atoms): 506 s on 32 vCPUs (AMD EPYC).", "HSE06 single point in VASP (35 atoms): 928 s on 32 vCPUs (Intel Xeon).", "dielectric-dependent hybrid single point in VASP (35 atoms): 528 s on 32 vCPUs (Intel Xeon)."]}